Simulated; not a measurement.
{"title": "Selective deposition: HfCl₄ [hafnium tetrachloride] on a layer of the inhibitor IMe [1,3-dimethylimidazol-2-ylidene] on amorphous HfO₂ with 6.7 OH per nm²", "layer": {"each_molecule_binds_by": "IMe + H* → C₅H₉N₂*", "molecules_in_the_full_cell": 1, "molecules_per_nm2": 0.8, "note": "The layer is taken as given here, whether or not it would form and last at a process's temperature."}, "notation": "A star marks what is bound to the surface, and an inhibitor's group is written as its formula in square brackets.", "series": [{"series": "Selective deposition: HfCl₄ [hafnium tetrachloride] on a layer of IMe [1,3-dimethylimidazol-2-ylidene] on each surface", "what_changes": "the surface"}, {"series": "Selective deposition: each precursor on a layer of IMe [1,3-dimethylimidazol-2-ylidene] on amorphous HfO₂ with 6.7 OH per nm²", "what_changes": "the precursor"}, {"series": "Selective deposition: HfCl₄ [hafnium tetrachloride] on a layer of each inhibitor on amorphous HfO₂ with 6.7 OH per nm²", "what_changes": "the inhibitor"}], "method": {"slab": "The slab was cut from a glass that the learned potential PET-MAD-S 1.6 quenched from the melt, and that r²SCAN+rVV10 relaxed to zero stress. Its lower part is held, and carries three split water molecules. That potential placed the water, and annealed the slab, and r²SCAN+rVV10 then chose among several forms. Learned potentials proposed the layer's packing. For this record DFT relaxed all but the 49 held atoms of the slab's 120 (Hf₂₈C₅H₂₂N₂O₆₃), in a periodic cell of 11.05 by 10.82 Å at 92° (1.19 nm²) that is 27.5 Å high.", "dft": "Plane-wave PAW DFT, with a cutoff of 540 eV (around which the plane waves fade out), the Γ point alone, Gaussian smearing of 0.01 eV and a dipole correction. Each gas is one molecule in a box, at the same cutoff. Structures were converged on r²SCAN+rVV10's own forces, to 0.05 eV/Å, or at worst 0.1, unless a doubt says otherwise, by our optimiser, in which a learned potential only chooses the next point. Each energy is then a single point with a search for lower electronic states, magnetic ones included. The values in HSE06-D3(BJ), optB88-vdW, rev-vdW-DF2 and ωB97M-V are such single points on r²SCAN+rVV10's structures, and not those methods' own minima or saddles.", "search": "The structures were proposed by the potential PET-MAD (PET-MAD-S 1.6, learned from r²SCAN without spin), with D3(BJ) added. For binding, the whole precursor was dropped on the layer from up to 32 starts, and the lowest were briefly annealed with the layer. A reaction's own start counts as bound too, unless the potential's way in to it has a hump that would hinder it. A lower start behind such a hump is noted, or listed as a reaction if it binds by over 1.8 eV. Each search's energies count from the lowest, in DFT, of a few forms of the layer alone, among them any lower one that it had itself made. These reactions were searched, unless a note says otherwise: the sort that is fastest on the clean face and up to two others, at the roomiest places that the layer leaves, and the likeliest of a few sorts of attack on the inhibitor. For each, the precursor was lowered into the layer from up to 32 starts, held with its bonds half made, and annealed. The lowest structures were climbed to saddles, or scanned along those bonds. Where the top was low, the precursor was also drawn back out by stages, to look for a higher point on its way in. DFT then converged the best path's top and its products, but didn't follow the path between them. A saddle has a negative curvature in DFT along the reacting bonds, and may have soft unstable motions besides. Where none was reached, the top is a structure that springs held, without the springs' energy, which can lie above or below the true saddle. Where the way in has a top too, the values are for the one whose free energy at 500 K is estimated to be higher, and each rate takes whichever is higher by its own method and temperature. A second learned potential also annealed some of the best structures, and its structure is used where DFT found that clearly lower. A lower pose or path, or another reaction altogether, may exist.", "states": "All of these are r²SCAN+rVV10's, unless a key names another method. An atom's number is its place in the cell, and a bonded neighbour is any atom within about 1.3 times the sum of the covalent radii, which at a saddle can be a mere contact. Energies count from the surface before the step, with any arriving gas far away. A slab's gap and edges are those of the whole thin slab at its k-points, surface states and underside included, so they aren't the material's own. The dipole is the whole cell's, and is positive where its positive end is on top. The room above a site is the mean distance to the inhibitors' nearest heavy atom from points 1.5, 3 and 4.5 Å above it, each counted up to 6 Å. Positions are those of the precursor and the atoms that hold it, with the vacuum along +z.", "rates": "Rates are by transition-state theory, from each named method's energies on r²SCAN+rVV10's structures, with a value for each temperature. The spread is the range of the methods' logarithms. rev-vdW-DF2 and optB88-vdW are close kin, so their agreement shows little. Gases are ideal, with their translation, rigid rotation, symmetry number and spin. Vibrations from the clean face are r²SCAN+rVV10's harmonic ones for the same sort of state without the inhibitor, so they leave out any entropy that crowding takes. Estimated vibrations come from a rule of ours, which turns a gas's rigid motions into soft vibrations and is fitted to calculated ones, so their prefactors are only typical ones. On 919 calculated states, most of them outside that fit, it misses the free energy's thermal part by 12% on average (about 13-fold in a rate at 280 °C), and by far more with bulky ligands, so it's shifted to match a like calculated state where there is one. Every site is taken to cover 0.2 nm², to match the calculated one, to ignore its neighbours and to trap each molecule that strikes it while it's empty. Desorption follows from that by detailed balance. “At once” marks a constant over kT/h, about 10¹³ s⁻¹, where this theory fails and no spread is given. A reaction's rate is how fast an unreacted site is converted for good, if that were its only reaction. A product can fall back until its by-product leaves, or until a further step uses it up, which is assumed to take a second. Only the time that a site spends unreacted is counted, so a rate can exceed that step's. The rate includes the wait for a molecule, so it can't exceed the collisions, and methods that all reach that limit may still differ on the barrier. Tunnelling, other conformers and a weakly bound molecule's free gliding are left out, so the spread isn't the whole error. These are single steps on an ideal face, and not rates of growth."}, "known_errors": ["This method's transition states missed our check against measurements: r²SCAN+rVV10 put 18 of 19, mostly of small molecules on silicon and metals, lower against the gas than experiments do, and was off by 0.38 eV on average (76% of their mean size, or 3.7 decades in a rate at 250 °C), and rev-vdW-DF2 by 0.30 eV (59%). A second check judged r²SCAN+rVV10's mean errors by pass marks that we fixed beforehand. Its measurements are mostly of small molecules, and its desorptions mostly of weakly bound ones, near 200 K. The 55 free-energy barriers to desorption from metals were 22% off, mostly too high, which passes, but is no better than guessing one value for all (rev-vdW-DF2 was 30% off, mostly too low, and misses). Without Au and Ag r²SCAN+rVV10's error is 32%, which would miss. The 31 on bare oxides and graphite were 18% off, which passes (rev-vdW-DF2 was 29% off, and misses). The 20 prefactors of desorption were 1.5 decades off, mostly too high, which only just passes, but is no better than guessing one value for all. The 16 free-energy barriers to a first reaction on metals were 26% off, mostly too low, which misses (rev-vdW-DF2 was 26% off, mostly too low, and misses). The 14 free-energy barriers to a layer's decomposition on metals were 51% off, mostly too high, which misses, and is no better than guessing one value for all (rev-vdW-DF2 was 50% off, and misses). The worst was four times too high, in a perfect layer that left its fragments no free site, and 3 more layers gave no value. The 10 chances that a precursor reacts at a collision were 4.2 decades off, too high in 8, which misses, and is no better than guessing one value for all (rev-vdW-DF2 was 4.0 decades off, too high in 8, and misses). About half of those references are our estimates from the dose that saturates a face, whereas the calculation is for its best site. The 12 chances that H₂ or CH₄ reacts at a collision with a metal were 1.6 decades off, too high in 12, which passes (rev-vdW-DF2 was 1.0 decades off, too high in 10, and passes). The 43 full layers' densities were 27% off, which misses. On metals the outcome was right for 42 of 43 molecules that react on heating, and 18 of 27 that leave whole, which misses. Another 5 of its slowest cases hadn't ended. No rate was checked for a precursor of Mo, Ru or Hf, on a native oxide, or for any precursor on a layer.", "The layer is one packing in a small periodic cell, on an ideal slab, and a missing molecule repeats in every cell. A real layer has a range of gaps, and boundaries and dirt, and can spread aside to make room. A co-reactant can also change it, as by hydrolysing a silane's remaining ligands. So these numbers don't say whether a real film grows. No barrier in a layer has been checked against a measurement.", "Forty cases on layers were searched again, from another seed and with twice the effort. In r²SCAN+rVV10, 76 bound states moved by 0.06 eV on average (5% of the binding), and three were lower by 0.2 to 0.9 eV. 126 reactions' tops moved by 0.15 eV (13% of their mean distance from the gas's level): 12 were lower by 0.2 to 1.3 eV, and 14 higher by 0.2 to 1.0. So the fastest rate at 250 °C moved over a hundredfold on 17 of 75 faces. Both searches share their potentials and their rules for sites, and can miss the same path.", "Outside the rates, energies are electronic ones, extrapolated to no smearing, with no zero-point, thermal or entropy terms and no spin–orbit coupling. They hold for this slab and coverage, and the slab's size wasn't varied for this case.", "These are calculated steps on ideal slabs, and no forecast of whether or where a film grows, even where the methods agree. A rule that we built on such steps called 22 of 50 published cases of selective deposition rightly (44%), where always saying “no selectivity” gets 25."], "doubts": ["This is one patch of 1.2 nm² of one glass, whose sites differ from each other and from other patches'."], "on_the_full_layer": {"the_layer_alone": {"room_above_the_roomiest_site_Å": 5.3, "gap_eV": {"r²SCAN+rVV10": 3.44, "HSE06-D3(BJ)": 4.46}, "band_edges_from_the_vacuum_eV": {"r²SCAN+rVV10": {"highest_filled": -4.9, "lowest_empty": -1.46}, "HSE06-D3(BJ)": {"highest_filled": -5.57, "lowest_empty": -1.12}}, "dipole_e_Å": 1.06}, "binding": {"value": {"quantity": "adsorption energy of the whole precursor, which is negative where it binds", "eV": {"r²SCAN+rVV10": -3.28, "HSE06-D3(BJ)": -3.48, "optB88-vdW": -3.06, "rev-vdW-DF2": -2.82, "ωB97M-V": -3.44}, "agreement": "The slab's 5 methods with dispersion agree on the sign, and span 0.66 eV, or 20% of r²SCAN+rVV10's value."}, "held_by": "bonding of its Hf to the face's O, bonding of its Cl to the face's Hf and hydrogen bonding of its Cl to the face's H", "shortest_distances_Å": {"its Cl to the face's Hf": 2.87, "its Hf to the face's O": 2.1}, "height_of_its_Hf_above_the_undisturbed_layer's_highest_heavy_atom_Å": 0.3, "bader_charge_of_the_bound_molecule_e": -0.18}, "reactions": [{"sort": "exchange of its Cl with the face's O–H", "equation": "O–H* + HfCl₄ → O–HfCl₃* + HCl"}, {"sort": "scission of its Hf–Cl bond", "equation": "HfCl₄ → HfCl₃* + Cl*"}], "not_searched": ["No attack on the inhibitor was searched, since none of the usual sorts suits it and this precursor."], "rates": {"celsius": [150, 250, 350], "gas_pressure_Pa": 10, "log10_collisions_with_a_site_per_second": [4.2, 4.1, 4.1], "the_whole_molecule": {"vibrations": "estimated", "entropy_of_adsorption_J_per_mol_K_at_250_C_and_1_bar": -197, "desorption": {"log10_prefactor_per_second_at_250_C": 18.2, "arrhenius_activation_energy_eV_at_250_C": {"r²SCAN+rVV10": 3.26, "rev-vdW-DF2": 2.8, "optB88-vdW": 3.05, "HSE06-D3(BJ)": 3.46, "ωB97M-V": 3.42}, "log10_rate_constant_per_second": {"r²SCAN+rVV10": [-20.7, -13.3, -8.2], "rev-vdW-DF2": [-15.2, -8.8, -4.4], "optB88-vdW": [-18.1, -11.2, -6.5], "HSE06-D3(BJ)": [-23.1, -15.2, -9.8], "ωB97M-V": [-22.5, -14.7, -9.5], "spread": [7.9, 6.4, 5.4]}}, "log10_share_of_sites_taken_if_it_did_not_react": {"r²SCAN+rVV10": [0.0, 0.0, 0.0], "rev-vdW-DF2": [0.0, 0.0, 0.0], "optB88-vdW": [0.0, 0.0, 0.0], "HSE06-D3(BJ)": [0.0, 0.0, 0.0], "ωB97M-V": [0.0, 0.0, 0.0], "spread": [0.0, 0.0, 0.0]}}, "reactions": [{"equation": "O–H* + HfCl₄ → O–HfCl₃* + HCl"}, {"equation": "HfCl₄ → HfCl₃* + Cl*"}]}}, "run_times": ["annealing of the layer with the learned potential PET-MAD and D3(BJ) (120 atoms): 295 s on 16 vCPUs (Intel Xeon).", "search for the precursor's poses on the layer with the learned potential PET-MAD and D3(BJ) (125 atoms): 529 s on 16 vCPUs (Intel Xeon).", "search for the precursor's reaction in the layer with the learned potential PET-MAD and D3(BJ), 2 runs (125 atoms): 1,525 to 1,537 s each on 16 vCPUs (Intel Xeon).", "r²SCAN+rVV10 relaxation of a molecule in the DFT code, with the learned potential PET-MAD choosing the steps, 2 runs (2 to 5 atoms): 15 to 19 s each on 8 vCPUs (AMD EPYC).", "r²SCAN+rVV10 single point of a molecule in the DFT code, with a search for lower electronic states, 2 runs (2 to 5 atoms): 16 to 35 s each on 8 vCPUs (AMD EPYC).", "r²SCAN+rVV10 relaxation, with the learned potential PET-MAD choosing the steps, 8 runs (120 to 125 atoms): 49 to 207 s each on 16 vCPUs (AMD EPYC, Intel Xeon).", "anneals by molecular dynamics, and relaxations with a learned potential, and not DFT, 4 runs (125 atoms): 65 to 126 s each on one shared H100.", "r²SCAN+rVV10 single point, with a search for lower electronic states, 6 runs (120 to 125 atoms): 98 to 1,068 s each on 16 vCPUs (AMD EPYC, Intel Xeon).", "r²SCAN+rVV10 held relaxation, with the learned potential PET-MAD choosing the steps, 3 runs (125 atoms): 42 to 163 s each on 16 vCPUs (AMD EPYC, Intel Xeon).", "rev-vdW-DF2 single point, with a search for lower electronic states (120 atoms): 87 s on 16 vCPUs (Intel Xeon).", "optB88-vdW single point, with a search for lower electronic states (120 atoms): 55 s on 16 vCPUs (AMD EPYC).", "HSE06-D3(BJ) single point, with a search for lower electronic states (120 atoms): 1,360 s on 16 vCPUs (Intel Xeon).", "ωB97M-V single point, with a search for lower electronic states (120 atoms): 1,273 s on 16 vCPUs (Intel Xeon).", "rev-vdW-DF2 single point of a molecule in the DFT code, with a search for lower electronic states, 2 runs (2 to 5 atoms): 15 to 25 s each on 8 vCPUs (AMD EPYC).", "optB88-vdW single point of a molecule in the DFT code, with a search for lower electronic states, 2 runs (2 to 5 atoms): 11 to 25 s each on 8 vCPUs (AMD EPYC).", "HSE06-D3(BJ) single point of a molecule in the DFT code, with a search for lower electronic states, 2 runs (2 to 5 atoms): 14 to 31 s each on 8 vCPUs (AMD EPYC).", "ωB97M-V single point of a molecule in the DFT code, with a search for lower electronic states, 2 runs (2 to 5 atoms): 35 to 54 s each on 8 vCPUs (AMD EPYC).", "rev-vdW-DF2 single points on 5 structures in the DFT code, with a search for lower electronic states (125 atoms): 732 s on 16 vCPUs (Intel Xeon).", "optB88-vdW single points on 5 structures in the DFT code, with a search for lower electronic states (125 atoms): 516 s on 16 vCPUs (Intel Xeon).", "HSE06-D3(BJ) single points on 5 structures in the DFT code, with a search for lower electronic states (125 atoms): 8,351 s on 16 vCPUs (Intel Xeon).", "ωB97M-V single points on 5 structures in the DFT code, with a search for lower electronic states (125 atoms): 18,707 s on 16 vCPUs (Intel Xeon)."]}